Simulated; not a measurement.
{"formula": "BaP10", "space_group": "Cmc2_1", "property": "point defect", "of": {"defect": "Se on P's site", "site": ["P", "4a", 0, 0.1879, 0.5779]}, "method": {"name": "r²SCAN supercell at one k-point, searched from several starting structures in PBEsol, corrected for its size, and set against HSE06's band edges", "program": "VASP 6.6.1, with our DFT code for the band edges and the permittivity, and pydefect 0.10.1 for the correction", "known_error": "Twenty donors' levels were 0.15 eV from measured ones on average, but the seven deeper than 0.1 eV were 0.4 off and the worst 1.4; formation energies were 0.5 eV off for Schottky and Frenkel pairs, nearly all in halides, and a like calculation of neutral oxygen vacancies was 0.8 eV off."}, "notes": ["The remaining notes are on the crystal's structure and ground state.", "The gap in r²SCAN is typically 20 to 30% too narrow, by our tests."], "caution": "Some of these results are doubtful; see the notes after them.", "values": {"host_band_gap_eV": 1.95, "stable_charges": [1, 0, -1], "transition_levels": [{"charges": "+1/0", "above_valence_band_eV": 1.31, "below_conduction_band_eV": 0.63}, {"charges": "0/-1", "above_valence_band_eV": 1.33, "below_conduction_band_eV": 0.61}], "formation_energy_with_fermi_level_at_valence_band_top_eV": {"+1": -0.15, "0": 1.17, "-1": 2.5}, "formation_energy_with_fermi_level_in_mid_gap_eV": 0.83, "growth_for_these_energies": {"favours_the_defect": "most", "chemical_potentials_from_elements_at_0_K_eV": {"Se": -1.01, "P": 0.0}, "in_equilibrium_with": ["elemental P", "solid BaSe from the Materials Project"]}, "unpaired_electrons": {"+1": 0, "0": 1, "-1": 0}, "capture_of_a_carrier": {"charge_before": 0, "captures": "hole", "zero_phonon_line_eV": 1.31, "relaxation_energy_eV": 0.64, "mean_phonon_energy_meV": 17, "huang_rhys_factor": 38.8, "classical_barrier_to_nonradiative_capture_eV": 0.17, "emission_peak_if_radiative_eV": 0.67, "emission_width_at_300_K_eV": 0.44}}, "structure": {"cell": {"a": 6.485, "b": 12.864, "c": 12.119}, "sites": [["Ba", "4a", 0, 0.1868, 0], ["P", "4a", 0, 0.0682, 0.4482], ["P", "4a", 0, 0.0907, 0.726], ["P", "4a", 0, 0.1879, 0.5779], ["P", "4a", 0, 0.3901, 0.4005], ["P", "4a", 0, 0.4087, 0.2234], ["P", "4a", 0, 0.4471, 0.9404], ["P", "8b", 0.2453, 0.3746, 0.8409], ["P", "8b", 0.2496, 0.0228, 0.1906]], "relaxed_in": "r²SCAN", "starting_structure": "a calculated one from the Materials Project"}, "ground_state": {"method": "r²SCAN", "program": "our DFT code", "energy_above_hull_meV_per_atom": 0, "magnetic_order": "none"}, "notes_on_the_results": {"notes": ["Charges from +1 to −1 were calculated, in a supercell of 66 atoms whose images lie 11.7 Å apart. There, at one mean-value k-point, away from Γ, VASP relaxed 14 defect structures with PBEsol, and then, with r²SCAN, the best at each charge that the defect held. A relaxation stops, often at its first step in the second functional, once it is predicted to gain under 4 meV more in the first or 8 meV in the second, and that gain is counted. One that runs out of steps may have up to 50 meV left. The size correction (after Kumagai and Oba) uses a static permittivity of 10.1 to 14.3 by axis. Of three sites it is on the one that is lowest at a charge of +1, by 1.09 and 1.14 eV in PBEsol. Its other charges were started only there, and on another site its levels may differ. Of the eight sites that P has, only three were calculated.", "Aligned by the mean electrostatic potential, HSE06's valence-band top lies 0.31 eV below r²SCAN's, and its conduction-band bottom 0.15 eV above r²SCAN's, whose gap is 1.49 eV with the supercell's settings. Unless it is said below, a deep level stays put while those edges move, so its depth changes by that edge's shift.", "At a charge of +1, it has 2 P at 2.31 Å, where P had 2 P at 2.19 Å. At a charge of 0, with one unpaired electron and 73% of the atoms' spin on one P and one Se, it has 1 P at 2.24 Å, where P had 2 P at 2.19 Å (of which 1 P is now 2.85 Å away), and lies 0.4 Å off the site. At a charge of −1, it has 1 P at 2.23 Å, where P had 2 P at 2.19 Å (of which 1 P is now 3.38 Å away), and lies 1.0 Å off the site.", "At a charge of 0 the defect can capture a hole from the valence-band top, which frees 1.31 eV. The atoms then move, by 4.8 amu^½ Å in mass-weighted distance, and give 0.64 eV to phonons, so the emission peaks at 0.67 eV. Of that relaxation, 0.04 eV is the correction for the cell's size, mostly for the ions' polarisation beyond it. The motion and its forces are only those within the cell. By the forces that set off that motion, the phonons' mean energy is 17 meV, and so the Huang–Rhys factor is 39. That makes the band 0.24 eV wide at half its height in the cold, and 0.44 eV at 300 K. The two states' parabolas cross 0.17 eV up, which is the classical barrier to capture without light. Any error in HSE06's gap passes into these energies. Stiff modes rule the phonons' mean energy, so the Huang–Rhys factor is a lower bound. In our tests in GaN, this method's emission peaks were 0.15 to 0.9 eV too low.", "With the Fermi level less than 0.15 eV above the valence-band top its energy is below zero, so it would form until it had pushed the Fermi level back.", "The charge 0 is stable by only 0.01 eV, which is within this method's error, so it may not be stable at all. Only the nearest neighbours are listed, so longer bonds may be left out."]}, "run_times": {"this_property": ["Our DFT code, r²SCAN single point (22 atoms, 24 k-points): 17 s on 4 vCPUs (Intel Xeon 6975P-C).", "Our DFT code, HSE06 single point with band energies (22 atoms, 75 k-points, bands at 5 k-points): 7.6 min on 32 vCPUs (Intel Xeon).", "Our DFT code, r²SCAN single point with band energies (22 atoms, 75 k-points, bands at 4 k-points): 14 s on 4 vCPUs (AMD EPYC 9R45).", "Our DFT code, r²SCAN DFPT Γ-point phonons, permittivity and Born charges with their ground state (22 atoms, 48 k-points, further k-points of its own for the field's response): 2.4 min on 16 vCPUs (AMD EPYC).", "pydefect, finite-size charge corrections, 15 runs: 2 to 3 s each on 4 vCPUs (AMD EPYC), summing to 33 s.", "Its runs, timed or not, include those on the perfect crystal, and any on an element, but not those behind its hull of competing phases."]}}